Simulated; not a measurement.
{"formula": "Rb2NaTlCl6", "space_group": "P2_1/c", "property": "Bader charges", "method": {"name": "r²SCAN+rVV10, with Bader's analysis of the density", "program": "our DFT code", "known_error": "In our tests on over 100 crystals, our DFT code's and VASP's mean charges of an element differed by 0.01 e in the median, and by about 0.3 e at most, in perchlorates, where our DFT code's match a calculation with all the electrons."}, "notes": ["A Bader charge is not an oxidation state: in a salt it's usually smaller, and in an alloy it also counts how the atoms share the space.", "Our own script averages the atoms' charges, and gives any maximum of the density on a bond between two like atoms of a non-metal or metalloid to those atoms.", "The values leave out spin–orbit coupling.", "The remaining notes are on the crystal's structure and ground state.", "The gap of a halide in r²SCAN+rVV10 is typically 25 to 35% too narrow, by our tests."], "caution": "The crystal's structure or ground state is in some doubt; see the notes after the results.", "structure": {"cell": {"a": 7.272, "b": 7.435, "c": 12.741, "beta": 124.69}, "sites": [["Rb", "4e", 0.2355, 0.0547, 0.7504], ["Na", "2a", 0, 0, 0], ["Tl", "2d", 0.5, 0, 0.5], ["Cl", "4e", 0.1764, 0.198, 0.4662], ["Cl", "4e", 0.2733, 0.7111, 0.4698], ["Cl", "4e", 0.3195, 0.0022, 0.2565]], "relaxed_in": "r²SCAN+rVV10", "starting_structure": "a calculated one from the Alexandria database"}, "values": {"mean_charges_e": {"Rb": 0.88, "Na": 0.88, "Tl": 1.42, "Cl": -0.68}, "mean_basin_volumes_Å3": {"Rb": 28.4, "Na": 8.8, "Tl": 17.3, "Cl": 33.4}}, "ground_state": {"method": "r²SCAN+rVV10", "program": "our DFT code", "energy_above_hull_meV_per_atom": 0, "magnetic_order": "none"}, "notes_on_the_results": {"notes": ["The remaining notes are on the crystal's structure and ground state.", "Learned potentials relaxed some other structures of this formula and put them higher, and DFT didn't calculate them, so one may still be lower."]}, "run_times": {"this_property": ["Our DFT code, r²SCAN+rVV10 single point with Bader charges (20 atoms, 72 k-points): 16 s on 16 vCPUs (AMD EPYC)."]}}